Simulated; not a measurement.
{"formula": "InO(OH)", "space_group": "Pmn2_1", "property": "Seebeck coefficient against doping and temperature", "of": {"carriers": "electrons"}, "method": {"name": "Boltzmann equation at a constant relaxation time, on r²SCAN's bands with spin–orbit coupling", "program": "The DFT code and BoltzTraP2 26.3.1", "known_error": "In our only tests with gaps over 1 eV in r²SCAN, on three oxides and TiCoSb, whose gaps reach 2.2 eV, it fell short of all 14 measured coefficients, typically by a third."}, "notes": ["BoltzTraP2 interpolated the bands from 290 k-points that symmetry leaves distinct, and misses further points near the edges by about 1 meV.", "Each mass is that of one parabolic band with as many electrons and the same conductivity or Seebeck coefficient.", "The values without an axis are for grains of all orientations side by side.", "While one sign of carrier conducts, the coefficient depends on how the relaxation time changes with energy, and not on its length. The second set of values has scattering in proportion to the density of states, which in doped crystals missed measurements by more, nearly always falling short, and sometimes had the wrong sign.", "The highest power factor is sought among the dopings of 10¹⁷ to 10²¹ per cm³ that give the coefficient the carriers' own sign, and leave the Fermi level within 0.5 eV of the gap.", "Doping only moves the Fermi level in the static crystal's bands, which is crude at 10²¹ per cm³. Phonon drag and polarons are left out, and whether the crystal can be so doped or so heated isn't calculated.", "The remaining notes are on the crystal's structure and ground state.", "The gap in r²SCAN is typically 20 to 30% too narrow, by our tests."], "caution": "Some of these results are doubtful; see the notes after them.", "values": {"net_doping_per_cm3": [1e+18, 1e+19, 1e+20, 1e+21], "seebeck_coefficient_microvolt_per_K": {"300 K": [-323, -143, -38, null], "600 K": [-413, -222, -75, null], "900 K": [-467, -273, -107, null]}, "seebeck_coefficient_with_scattering_by_density_of_states_microvolt_per_K": {"300 K": [-274, -106, -21, null], "600 K": [-363, -176, -44, null], "900 K": [-415, -223, -68, null]}, "seebeck_coefficient_by_axis_microvolt_per_K": {"a": {"300 K": [-323, -144, -39, null], "600 K": [-413, -222, -76, null], "900 K": [-468, -273, -108, null]}, "b": {"300 K": [-323, -143, -38, null], "600 K": [-412, -221, -74, null], "900 K": [-466, -272, -106, null]}, "c": {"300 K": [-323, -143, -39, null], "600 K": [-413, -222, -75, null], "900 K": [-467, -273, -108, null]}}, "conductivity_over_relaxation_time_1e18_per_ohm_m_s": {"300 K": [0.1, 1.0, 9.2, null], "600 K": [0.1, 0.99, 9.1, null], "900 K": [0.097, 0.96, 8.9, null]}, "conductivity_over_relaxation_time_by_axis_1e18_per_ohm_m_s": {"a": {"300 K": [0.11, 1.0, 9.5, null], "600 K": [0.1, 1.0, 9.4, null], "900 K": [0.1, 0.99, 9.2, null]}, "b": {"300 K": [0.1, 0.98, 8.8, null], "600 K": [0.096, 0.95, 8.6, null], "900 K": [0.092, 0.92, 8.4, null]}, "c": {"300 K": [0.11, 1.0, 9.5, null], "600 K": [0.1, 1.0, 9.4, null], "900 K": [0.099, 0.99, 9.2, null]}}, "fermi_level_above_the_conduction_band_bottom_eV": {"300 K": [-0.03, 0.05, 0.28, null], "600 K": [-0.12, 0.02, 0.27, null], "900 K": [-0.23, -0.04, 0.25, null]}, "conductivity_mass_in_electron_masses": {"300 K": [0.27, 0.27, 0.3, null], "600 K": [0.28, 0.28, 0.31, null], "900 K": [0.29, 0.29, 0.31, null]}, "seebeck_mass_in_electron_masses": {"300 K": [0.26, 0.27, 0.28, null], "600 K": [0.27, 0.27, 0.28, null], "900 K": [0.27, 0.27, 0.28, null]}, "highest_power_factor_over_relaxation_time_1e10_W_per_m_K2_s": {"300 K": 2.1, "600 K": 5.9, "900 K": 11}, "doping_at_that_power_factor_per_cm3": {"300 K": 1e+19, "600 K": 3e+19, "900 K": 6e+19}, "seebeck_coefficient_at_that_power_factor_microvolt_per_K": {"300 K": -133, "600 K": -133, "900 K": -135}, "gap_of_these_bands_eV": 2.55}, "structure": {"cell": {"a": 3.294, "b": 4.604, "c": 5.294}, "sites": [["In", "2a", 0, 0.2261, 0], ["O", "2a", 0, 0.0217, 0.3614], ["O", "2a", 0, 0.4842, 0.6377], ["H", "2a", 0, 0.3065, 0.5227]], "relaxed_in": "r²SCAN", "starting_structure": "a measured one from the Crystallography Open Database"}, "ground_state": {"method": "r²SCAN", "program": "dft", "energy_above_hull_meV_per_atom": 0, "magnetic_order": "none"}, "notes_on_the_results": {"notes": ["The bands have a gap of 2.55 eV, against a gap of 2.55 eV without spin–orbit coupling.", "Within 0.3 eV of their bottom, the conduction bands have minima at Γ (one valley).", "A null Seebeck coefficient at one doping is where the Fermi level would lie over 0.5 eV beyond the gap, which wasn't calculated."]}, "run_times": {"this_property": ["r²SCAN+SOC single point with band energies, 3 runs (8 atoms, 120 k-points): from 9 s (bands at 47 k-points) to 18 s (bands at 96 k-points) on 16 vCPUs (Intel Xeon), summing to 44 s.", "BoltzTraP2, band interpolation and Boltzmann transport (8 atoms, 12 bands, 290 irreducible k-points): 11 s on 4 vCPUs (AMD EPYC).", "BoltzTraP2, band interpolation and search for valleys (8 atoms, 12 bands, 290 irreducible k-points): 7 s on 4 vCPUs (AMD EPYC).", "Together these used 13 vCPU-minutes."]}}